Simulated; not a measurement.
{"formula": "Rb2CrVS4", "space_group": "C2/c", "property": "effective masses", "method": {"name": "r²SCAN+rVV10 without spin–orbit coupling or phonons, as the bare bands' conductivity masses, averaged over each edge's carriers at 300 K", "program": "The DFT code and BoltzTraP2 26.3.1"}, "notes": ["A carrier's mass is the harmonic mean over directions.", "The distance to the next band is the least at one k-point, among the states within 0.1 eV of the edge.", "The masses are averaged over magnetic domains.", "The moments are held in their order, which a real crystal may have lost at 300 K. Another order, even of nearly the same energy, can halve or double a heavy mass.", "Values are capped at 50 mₑ. A heavier mass is only rough, and the interpolation's noise can make it far too light.", "The remaining notes are on the crystal's structure and ground state.", "Without a U, the gap in r²SCAN+rVV10 of a compound with moments on an open d shell can be several times too narrow.", "r²SCAN+rVV10 can choose the wrong magnetic order, or give one to a crystal that really has none."], "caution": "Some of these results are doubtful; see the notes after them.", "values": {"electron_mass_mₑ": 11, "electron_masses_by_direction_mₑ": {"along b": 8.7, "at 7° from c": 9.9, "at 7° from the normal to the bc plane": 18}, "electron_density_of_states_mass_mₑ": 8.4, "effective_density_of_conduction_states_at_300_K_per_cm3": 6.2e+20, "distance_to_the_next_conduction_band_of_its_spin_eV": 0.01, "hole_mass_mₑ": 37, "hole_masses_by_direction_mₑ": {"along b": 29, "at 13° from a": 30, "at 13° from the normal to the ab plane": "over 50"}, "hole_density_of_states_mass_mₑ": 13, "effective_density_of_valence_states_at_300_K_per_cm3": 1.1e+21, "distance_to_the_next_valence_band_of_its_spin_eV": 0.0}, "structure": {"cell": {"a": 13.205, "b": 5.644, "c": 13.317, "beta": 119.63}, "sites": [["Rb", "8f", 0.1737, 0.1472, 0.1018], ["Cr", "4e", 0, 0.8898, 0.25], ["V", "4e", 0, 0.3931, 0.25], ["S", "8f", 0.0528, 0.3602, 0.6509], ["S", "8f", 0.147, 0.1535, 0.3567]], "relaxed_in": "r²SCAN+rVV10", "starting_structure": "a calculated one from the Alexandria database"}, "ground_state": {"method": "r²SCAN+rVV10", "program": "dft", "energy_above_hull_meV_per_atom": 104, "magnetic_order": "antiferromagnetic"}, "notes_on_the_results": {"notes": ["Holes: 28.6 mₑ along b, 29.9 at 13° from a and 85 at 13° from the normal to the ab plane, with a harmonic mean of 37.4. Their density-of-states mass, with all bands and valleys, is 12.6 mₑ. At the edge's own wavevector, the next band of its spin lies 0.02 eV lower. Among the states within 0.1 eV of the edge, that vertical distance falls to zero.", "The gap of these bands, 0.55 eV, is well under HSE06's, 1.72, but HSE06 can overstate the gaps of such compounds, so either may be the nearer.", "The real crystal may be a metal, without these band edges.", "The magnetic cell is twice as large as the crystal's primitive cell. That folds the bands, so the next band can be the same one, brought from another wavevector.", "The remaining notes are on the crystal's structure and ground state.", "The crystal's relaxation began in space group Fddd with 16 atoms in the primitive cell, and didn't keep that symmetry."], "on_the_method": {"known_error": "We have no test on magnets or on bands as narrow as its electrons' and holes', whose masses depend strongly on the functional, and whose real carriers often hop as small polarons."}}, "run_times": {"this_property": ["r²SCAN+rVV10 single point with band energies, 6 runs (32 atoms, 60 k-points, spin-polarised): from 64 s (bands at 1 k-point) to 9.2 min (bands at 320 k-points) on 16 vCPUs (Intel Xeon), summing to 26 min.", "BoltzTraP2, band interpolation and Boltzmann transport (32 atoms, 20 bands, 286 irreducible k-points): 5 s on 4 vCPUs (AMD EPYC).", "Together these used 7.0 vCPU-hours."]}}